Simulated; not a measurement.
{"series": "Li on Cd in CdTe", "what_changes": "the dopant's concentration, and with it the shape of its ordered array", "about": "These values are gathered from the members' own records, and the series may have further members that aren't given here. A pair of members is compared in the methods that have both. The methods disagree on it if two put it in opposite orders, each by more than any stated margin, and it's otherwise too close to tell if one is within that margin. Signs are counted likewise. A percentage is null where the mean size is within the margin. Agreement between methods doesn't show that they're right.", "quantities": [{"quantity": "free electrons for each dopant, with holes negative", "methods_and_checks": ["Plane-wave PAW calculations in VASP 6.6.1 (our patched build) of ordered supercells with the undoped lattice, on r²SCAN's structures (with rVV10 in a layered host), with no spin–orbit coupling. Our own script unfolds their bands onto the host's."], "members": [{"member": "1.56% of the Cd sites (2.3×10²⁰ cm⁻³)", "r²SCAN": -1.0, "TASK": -1.0, "LAK": -1.0}, {"member": "3.12% of the Cd sites (4.5×10²⁰ cm⁻³)", "HSE06": -1.0, "r²SCAN": -1.0, "TASK": -1.0, "LAK": -1.0}, {"member": "6.25% of the Cd sites (9.0×10²⁰ cm⁻³)", "HSE06": -1.0, "r²SCAN": -1.0, "TASK": -1.0, "LAK": -1.0}], "agreement": {"margin": 0.15, "all methods": {"on_each_member's_sign": {"agree": 3, "disagree": 0}, "on_each_pair's_order": {"agree": 0, "disagree": 0, "too_close_to_tell": 3}}, "TASK against r²SCAN": {"on_each_member's_sign": {"agree": 3, "disagree": 0}, "on_each_pair's_order": {"agree": 0, "disagree": 0, "too_close_to_tell": 3}, "mean_difference": 0.0, "mean_absolute_difference_as_percent_of_the_mean_size": 0.0, "mean_absolute_difference_in_changes_between_members_as_percent_of_their_mean_size": null}, "LAK against r²SCAN": {"on_each_member's_sign": {"agree": 3, "disagree": 0}, "on_each_pair's_order": {"agree": 0, "disagree": 0, "too_close_to_tell": 3}, "mean_difference": 0.0, "mean_absolute_difference_as_percent_of_the_mean_size": 0.0, "mean_absolute_difference_in_changes_between_members_as_percent_of_their_mean_size": null}, "HSE06 against r²SCAN": {"on_each_member's_sign": {"agree": 2, "disagree": 0}, "on_each_pair's_order": {"agree": 0, "disagree": 0, "too_close_to_tell": 1}, "mean_difference": 0.0, "mean_absolute_difference_as_percent_of_the_mean_size": 0.0, "mean_absolute_difference_in_changes_between_members_as_percent_of_their_mean_size": null}}}, {"quantity": "the change in the gap between the host's band edges, at the undoped lattice, in eV", "methods_and_checks": ["Plane-wave PAW calculations in VASP 6.6.1 (our patched build) of ordered supercells with the undoped lattice, on r²SCAN's structures (with rVV10 in a layered host), with no spin–orbit coupling. Our own script unfolds their bands onto the host's. None of these functionals has the carriers' dynamical screening, which narrows a real doped crystal's gap, and only the hybrid has part of their exchange. The gap's narrowing by carriers missed our check: for Si in β-Ga₂O₃ and Zn in GaAs, HSE06 gave only about 12% of that inferred from measurements, and the meta-GGAs about 5%. For 11 isovalent dopants in tetrahedral hosts and In₂O₃, HSE06's change of gap, with the lattice free, always had the measured sign, and a median error of 0.02 eV, or 18% (15 to 34% in the meta-GGAs). It missed our check on the differences between one host's dopants. The array's shape matters. For 147 dopants in two shapes of cell, scaled to one concentration, r²SCAN's change of gap differed by a median of 0.012 eV (28% of it), and for one in ten by over 0.04 eV, or more than its own size. The edges are the host's own, at Γ and at Γ, and each is the mean of any states that the dopant splits, at one k-point of the cell. Its own states, a split-off one or another valley may lie further into the gap."], "members": [{"member": "1.56% of the Cd sites (2.3×10²⁰ cm⁻³)", "r²SCAN": 0.026, "TASK": 0.026, "LAK": 0.022}, {"member": "3.12% of the Cd sites (4.5×10²⁰ cm⁻³)", "HSE06": 0.048, "r²SCAN": 0.064, "TASK": 0.066, "LAK": 0.057}, {"member": "6.25% of the Cd sites (9.0×10²⁰ cm⁻³)", "HSE06": 0.113, "r²SCAN": 0.142, "TASK": 0.152, "LAK": 0.127}], "agreement": {"margin": 0.01, "all methods": {"on_each_member's_sign": {"agree": 3, "disagree": 0}, "on_each_pair's_order": {"agree": 3, "disagree": 0}}, "TASK against r²SCAN": {"on_each_member's_sign": {"agree": 3, "disagree": 0}, "on_each_pair's_order": {"agree": 3, "disagree": 0}, "mean_difference": 0.004, "mean_absolute_difference_as_percent_of_the_mean_size": 5.2, "mean_absolute_difference_in_changes_between_members_as_percent_of_their_mean_size": 8.6}, "LAK against r²SCAN": {"on_each_member's_sign": {"agree": 3, "disagree": 0}, "on_each_pair's_order": {"agree": 3, "disagree": 0}, "mean_difference": -0.00867, "mean_absolute_difference_as_percent_of_the_mean_size": 11.2, "mean_absolute_difference_in_changes_between_members_as_percent_of_their_mean_size": 9.5}, "HSE06 against r²SCAN": {"on_each_member's_sign": {"agree": 2, "disagree": 0}, "on_each_pair's_order": {"agree": 1, "disagree": 0}, "mean_difference": -0.0225, "mean_absolute_difference_as_percent_of_the_mean_size": 21.8, "mean_absolute_difference_in_changes_between_members_as_percent_of_their_mean_size": 16.7}}}, {"quantity": "the change in the gap once the lattice is free, in eV", "methods_and_checks": ["Plane-wave PAW calculations in VASP 6.6.1 (our patched build) of ordered supercells with the undoped lattice, on r²SCAN's structures (with rVV10 in a layered host), with no spin–orbit coupling. Our own script unfolds their bands onto the host's. None of these functionals has the carriers' dynamical screening, which narrows a real doped crystal's gap, and only the hybrid has part of their exchange. The gap's narrowing by carriers missed our check: for Si in β-Ga₂O₃ and Zn in GaAs, HSE06 gave only about 12% of that inferred from measurements, and the meta-GGAs about 5%. For 11 isovalent dopants in tetrahedral hosts and In₂O₃, HSE06's change of gap, with the lattice free, always had the measured sign, and a median error of 0.02 eV, or 18% (15 to 34% in the meta-GGAs). It missed our check on the differences between one host's dopants. The array's shape matters. For 147 dopants in two shapes of cell, scaled to one concentration, r²SCAN's change of gap differed by a median of 0.012 eV (28% of it), and for one in ten by over 0.04 eV, or more than its own size. The edges are the host's own, at Γ and at Γ, and each is the mean of any states that the dopant splits, at one k-point of the cell. Its own states, a split-off one or another valley may lie further into the gap. To that is added the undoped host's change of gap, in r²SCAN, under the strain that would free the doped cell."], "members": [{"member": "1.56% of the Cd sites (2.3×10²⁰ cm⁻³)", "r²SCAN": 0.036, "TASK": 0.035, "LAK": 0.032}, {"member": "3.12% of the Cd sites (4.5×10²⁰ cm⁻³)", "HSE06": 0.066, "r²SCAN": 0.082, "TASK": 0.084, "LAK": 0.075}, {"member": "6.25% of the Cd sites (9.0×10²⁰ cm⁻³)", "HSE06": 0.149, "r²SCAN": 0.177, "TASK": 0.187, "LAK": 0.162}], "agreement": {"margin": 0.01, "all methods": {"on_each_member's_sign": {"agree": 3, "disagree": 0}, "on_each_pair's_order": {"agree": 3, "disagree": 0}}, "TASK against r²SCAN": {"on_each_member's_sign": {"agree": 3, "disagree": 0}, "on_each_pair's_order": {"agree": 3, "disagree": 0}, "mean_difference": 0.00367, "mean_absolute_difference_as_percent_of_the_mean_size": 4.4, "mean_absolute_difference_in_changes_between_members_as_percent_of_their_mean_size": 7.8}, "LAK against r²SCAN": {"on_each_member's_sign": {"agree": 3, "disagree": 0}, "on_each_pair's_order": {"agree": 3, "disagree": 0}, "mean_difference": -0.00867, "mean_absolute_difference_as_percent_of_the_mean_size": 8.8, "mean_absolute_difference_in_changes_between_members_as_percent_of_their_mean_size": 7.8}, "HSE06 against r²SCAN": {"on_each_member's_sign": {"agree": 2, "disagree": 0}, "on_each_pair's_order": {"agree": 1, "disagree": 0}, "mean_difference": -0.022, "mean_absolute_difference_as_percent_of_the_mean_size": 17.0, "mean_absolute_difference_in_changes_between_members_as_percent_of_their_mean_size": 12.6}}}, {"quantity": "the Fermi level's depth into the valence band, in eV", "methods_and_checks": ["Plane-wave PAW calculations in VASP 6.6.1 (our patched build) of ordered supercells with the undoped lattice, on r²SCAN's structures (with rVV10 in a layered host), with no spin–orbit coupling. Our own script unfolds their bands onto the host's. The rise of the absorption edge, or of the Fermi level over the valence edge, missed our check: for 10 donors in oxides and GaN, HSE06's was always above the measured one, by a median of 0.24 eV, or 82%, and the meta-GGAs' by 0.23 to 0.29 eV. It had the right order in 39 of the 41 pairs of one lab's samples that differ by over 0.05 eV. Between two shapes of cell, for 120 donors and acceptors in r²SCAN, the dopant's effect on the Fermi level differed by a median of 0.006 eV (2% of its depth), and for one in ten by over 0.04 eV (9%). Its effect on the mass differed by under 4% of the mass for nine in ten."], "members": [{"member": "1.56% of the Cd sites (2.3×10²⁰ cm⁻³)", "r²SCAN": 0.079, "TASK": 0.079, "LAK": 0.078}, {"member": "3.12% of the Cd sites (4.5×10²⁰ cm⁻³)", "HSE06": 0.129, "r²SCAN": 0.121, "TASK": 0.122, "LAK": 0.121}, {"member": "6.25% of the Cd sites (9.0×10²⁰ cm⁻³)", "HSE06": 0.198, "r²SCAN": 0.185, "TASK": 0.186, "LAK": 0.185}], "agreement": {"margin": 0.03, "all methods": {"on_each_member's_sign": {"agree": 3, "disagree": 0}, "on_each_pair's_order": {"agree": 3, "disagree": 0}}, "TASK against r²SCAN": {"on_each_member's_sign": {"agree": 3, "disagree": 0}, "on_each_pair's_order": {"agree": 3, "disagree": 0}, "mean_difference": 0.000667, "mean_absolute_difference_as_percent_of_the_mean_size": 0.5, "mean_absolute_difference_in_changes_between_members_as_percent_of_their_mean_size": 0.9}, "LAK against r²SCAN": {"on_each_member's_sign": {"agree": 3, "disagree": 0}, "on_each_pair's_order": {"agree": 3, "disagree": 0}, "mean_difference": -0.000333, "mean_absolute_difference_as_percent_of_the_mean_size": 0.3, "mean_absolute_difference_in_changes_between_members_as_percent_of_their_mean_size": 0.9}, "HSE06 against r²SCAN": {"on_each_member's_sign": {"agree": 2, "disagree": 0}, "on_each_pair's_order": {"agree": 1, "disagree": 0}, "mean_difference": 0.0105, "mean_absolute_difference_as_percent_of_the_mean_size": 6.9, "mean_absolute_difference_in_changes_between_members_as_percent_of_their_mean_size": 7.8}}}, {"quantity": "the holes' optical mass, in free electron masses", "methods_and_checks": ["Plane-wave PAW calculations in VASP 6.6.1 (our patched build) of ordered supercells with the undoped lattice, on r²SCAN's structures (with rVV10 in a layered host), with no spin–orbit coupling. Our own script unfolds their bands onto the host's. The masses missed our check against measured plasma energies: for 10 pairs of host and dopant, HSE06's median error was 32%, and the meta-GGAs' 19 to 34%. In HSE06, Mo in In₂O₃ got no mass, and counts as a miss. P in Ge was within 1%, Sn in In₂O₃ about 10% too light, C in GaAs 45% too heavy, and Nb in SrTiO₃ 65% too light. Two labs' masses for Al in ZnO themselves differ by a factor of 1.8. Between two shapes of cell, for 120 donors and acceptors in r²SCAN, the dopant's effect on the Fermi level differed by a median of 0.006 eV (2% of its depth), and for one in ten by over 0.04 eV (9%). Its effect on the mass differed by under 4% of the mass for nine in ten."], "members": [{"member": "1.56% of the Cd sites (2.3×10²⁰ cm⁻³)", "r²SCAN": 0.602, "TASK": 0.609, "LAK": 0.606}, {"member": "3.12% of the Cd sites (4.5×10²⁰ cm⁻³)", "HSE06": 0.597, "r²SCAN": 0.624, "TASK": 0.632, "LAK": 0.629}, {"member": "6.25% of the Cd sites (9.0×10²⁰ cm⁻³)", "HSE06": 0.633, "r²SCAN": 0.664, "TASK": 0.672, "LAK": 0.669}], "agreement": {"margin": 0.05, "all methods": {"on_each_member's_sign": {"agree": 3, "disagree": 0}, "on_each_pair's_order": {"agree": 1, "disagree": 0, "too_close_to_tell": 2}}, "TASK against r²SCAN": {"on_each_member's_sign": {"agree": 3, "disagree": 0}, "on_each_pair's_order": {"agree": 1, "disagree": 0, "too_close_to_tell": 2}, "mean_difference": 0.00767, "mean_absolute_difference_as_percent_of_the_mean_size": 1.2, "mean_absolute_difference_in_changes_between_members_as_percent_of_their_mean_size": null}, "LAK against r²SCAN": {"on_each_member's_sign": {"agree": 3, "disagree": 0}, "on_each_pair's_order": {"agree": 1, "disagree": 0, "too_close_to_tell": 2}, "mean_difference": 0.00467, "mean_absolute_difference_as_percent_of_the_mean_size": 0.7, "mean_absolute_difference_in_changes_between_members_as_percent_of_their_mean_size": null}, "HSE06 against r²SCAN": {"on_each_member's_sign": {"agree": 2, "disagree": 0}, "on_each_pair's_order": {"agree": 0, "disagree": 0, "too_close_to_tell": 1}, "mean_difference": -0.029, "mean_absolute_difference_as_percent_of_the_mean_size": 4.5, "mean_absolute_difference_in_changes_between_members_as_percent_of_their_mean_size": null}}}, {"quantity": "the holes' optical mass over that of the undoped host's rigid bands with as many, less one, in %", "methods_and_checks": ["Plane-wave PAW calculations in VASP 6.6.1 (our patched build) of ordered supercells with the undoped lattice, on r²SCAN's structures (with rVV10 in a layered host), with no spin–orbit coupling. Our own script unfolds their bands onto the host's. Between two shapes of cell, for 120 donors and acceptors in r²SCAN, the dopant's effect on the Fermi level differed by a median of 0.006 eV (2% of its depth), and for one in ten by over 0.04 eV (9%). Its effect on the mass differed by under 4% of the mass for nine in ten."], "members": [{"member": "1.56% of the Cd sites (2.3×10²⁰ cm⁻³)", "r²SCAN": 3.0, "TASK": 3.0, "LAK": 3.0}, {"member": "3.12% of the Cd sites (4.5×10²⁰ cm⁻³)", "HSE06": 2.0, "r²SCAN": 3.0, "TASK": 4.0, "LAK": 3.0}, {"member": "6.25% of the Cd sites (9.0×10²⁰ cm⁻³)", "HSE06": 4.0, "r²SCAN": 5.0, "TASK": 6.0, "LAK": 5.0}], "agreement": {"margin": 8.0, "all methods": {"on_each_member's_sign": {"agree": 0, "disagree": 0, "too_close_to_tell": 3}, "on_each_pair's_order": {"agree": 0, "disagree": 0, "too_close_to_tell": 3}}, "TASK against r²SCAN": {"on_each_member's_sign": {"agree": 0, "disagree": 0, "too_close_to_tell": 3}, "on_each_pair's_order": {"agree": 0, "disagree": 0, "too_close_to_tell": 3}, "mean_difference": 0.667, "mean_absolute_difference_as_percent_of_the_mean_size": null, "mean_absolute_difference_in_changes_between_members_as_percent_of_their_mean_size": null}, "LAK against r²SCAN": {"on_each_member's_sign": {"agree": 0, "disagree": 0, "too_close_to_tell": 3}, "on_each_pair's_order": {"agree": 0, "disagree": 0, "too_close_to_tell": 3}, "mean_difference": 0.0, "mean_absolute_difference_as_percent_of_the_mean_size": null, "mean_absolute_difference_in_changes_between_members_as_percent_of_their_mean_size": null}, "HSE06 against r²SCAN": {"on_each_member's_sign": {"agree": 0, "disagree": 0, "too_close_to_tell": 2}, "on_each_pair's_order": {"agree": 0, "disagree": 0, "too_close_to_tell": 1}, "mean_difference": -1.0, "mean_absolute_difference_as_percent_of_the_mean_size": null, "mean_absolute_difference_in_changes_between_members_as_percent_of_their_mean_size": null}}}, {"quantity": "the rise of the vertical absorption edge with holes, at the undoped lattice, in eV", "methods_and_checks": ["Plane-wave PAW calculations in VASP 6.6.1 (our patched build) of ordered supercells with the undoped lattice, on r²SCAN's structures (with rVV10 in a layered host), with no spin–orbit coupling. Our own script unfolds their bands onto the host's. None of these functionals has the carriers' dynamical screening, which narrows a real doped crystal's gap, and only the hybrid has part of their exchange. The rise of the absorption edge, or of the Fermi level over the valence edge, missed our check: for 10 donors in oxides and GaN, HSE06's was always above the measured one, by a median of 0.24 eV, or 82%, and the meta-GGAs' by 0.23 to 0.29 eV. It had the right order in 39 of the 41 pairs of one lab's samples that differ by over 0.05 eV."], "members": [{"member": "1.56% of the Cd sites (2.3×10²⁰ cm⁻³)", "r²SCAN": 0.174, "TASK": 0.169, "LAK": 0.168}, {"member": "3.12% of the Cd sites (4.5×10²⁰ cm⁻³)", "HSE06": 0.286, "r²SCAN": 0.293, "TASK": 0.287, "LAK": 0.283}, {"member": "6.25% of the Cd sites (9.0×10²⁰ cm⁻³)", "HSE06": 0.482, "r²SCAN": 0.493, "TASK": 0.491, "LAK": 0.476}], "agreement": {"margin": 0.03, "all methods": {"on_each_member's_sign": {"agree": 3, "disagree": 0}, "on_each_pair's_order": {"agree": 3, "disagree": 0}}, "TASK against r²SCAN": {"on_each_member's_sign": {"agree": 3, "disagree": 0}, "on_each_pair's_order": {"agree": 3, "disagree": 0}, "mean_difference": -0.00433, "mean_absolute_difference_as_percent_of_the_mean_size": 1.4, "mean_absolute_difference_in_changes_between_members_as_percent_of_their_mean_size": 1.3}, "LAK against r²SCAN": {"on_each_member's_sign": {"agree": 3, "disagree": 0}, "on_each_pair's_order": {"agree": 3, "disagree": 0}, "mean_difference": -0.011, "mean_absolute_difference_as_percent_of_the_mean_size": 3.4, "mean_absolute_difference_in_changes_between_members_as_percent_of_their_mean_size": 3.4}, "HSE06 against r²SCAN": {"on_each_member's_sign": {"agree": 2, "disagree": 0}, "on_each_pair's_order": {"agree": 1, "disagree": 0}, "mean_difference": -0.009, "mean_absolute_difference_as_percent_of_the_mean_size": 2.3, "mean_absolute_difference_in_changes_between_members_as_percent_of_their_mean_size": 2.0}}}, {"quantity": "the lattice's mean linear strain over the dopants' density, in Å³", "methods_and_checks": ["r²SCAN in VASP 6.6.1 (our patched build): the stress of an ordered supercell, relaxed at the undoped lattice, over the host's stiffness. Against measured lattices, for 17 dopants in Si, Ge, diamond, GaAs, GaSb and two oxides, the median error in the strain over the dopants' density was 0.25 Å³, or 9%, with every sign right, which passed our check. In those oxides, Nb's in SrTiO₃ was 1% too large, and Sn's in In₂O₃ 37% too small. It has no layered host."], "members": [{"member": "1.56% of the Cd sites (2.3×10²⁰ cm⁻³)", "r²SCAN": -4.31}, {"member": "3.12% of the Cd sites (4.5×10²⁰ cm⁻³)", "r²SCAN": -4.13}, {"member": "6.25% of the Cd sites (9.0×10²⁰ cm⁻³)", "r²SCAN": -4.02}]}]}